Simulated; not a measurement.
{"formula": "GeO2", "space_group": "Ama2", "property": "Pockels effect", "method": {"name": "r²SCAN perturbation theory for χ⁽²⁾, the Raman tensors, the Born charges and the vibrations at Γ, in a clamped cell at 0 K and at low optical frequency", "program": "The DFT code, with our own scripts for combining those by Veithen, Gonze and Ghosez's formula", "known_error": "In our tests on ten bulk crystals with gaps over 1.5 eV in r²SCAN, a main entry was typically 16% from the measured one and 0.6 to 1.3 times it, but three or four times off against films of AlN and GaN, and other entries were rougher."}, "notes": ["r is in Voigt's notation, with x, y and z along a, b and c. Symmetry gives the entries that aren't listed, and all change sign in the inverted crystal.", "Each largest value is over all polarisations of the light and directions of the field. The field's sense, which isn't given, is the one that makes r positive, and its parts' signs follow that.", "A field E changes the refractive index n by −n³rE/2.", "A direction in square brackets is a lattice vector's.", "The remaining notes are on the crystal's structure and ground state.", "The gap in r²SCAN is typically 20 to 30% too narrow, by our tests."], "values": {"largest_r_pm_per_V": 1.95, "largest_n3r_pm_per_V": 8.14, "largest_n3r_over_the_permittivity_along_the_field_pm_per_V": 1.68, "of_the_largest_r": {"light_polarised": "at θ = 51° from z and φ = 90° from x", "field": "along [011]", "electrons_part_pm_per_V": 1.22, "ions_part_pm_per_V": 0.73, "clamped_permittivity_along_the_field": 5.03, "vibrations_that_give_most": [{"frequency_cm-1": 102, "part_pm_per_V": 0.5, "kinetic_energy": "87% on O and 13% on Ge"}, {"frequency_cm-1": 285, "part_pm_per_V": 0.28, "kinetic_energy": "56% on O and 44% on Ge"}, {"frequency_cm-1": 842, "part_pm_per_V": -0.22, "kinetic_energy": "90% on O and 10% on Ge"}]}, "of_the_largest_n3r_over_the_permittivity": {"light_polarised": "along [101]", "field": "at θ = 45° from z and φ = 0° from x", "refractive_index": 1.613, "r_pm_per_V": 1.9, "electrons_part_pm_per_V": 1.3, "ions_part_pm_per_V": 0.6, "clamped_permittivity_along_the_field": 4.76, "vibrations_that_give_most": [{"frequency_cm-1": 142, "part_pm_per_V": 0.44, "kinetic_energy": "93% on O"}, {"frequency_cm-1": 277, "part_pm_per_V": 0.24, "kinetic_energy": "83% on O and 17% on Ge"}]}, "r_pm_per_V": {"r42": -1.74, "r13": 1.71, "r51": 1.68, "r23": -1.46, "r33": -0.18}, "electrons_parts_pm_per_V": {"r42": -1.05, "r13": 1.15, "r51": 1.16, "r23": -1.04, "r33": -0.1}, "ions_parts_pm_per_V": {"r42": -0.69, "r13": 0.56, "r51": 0.52, "r23": -0.42, "r33": -0.08}, "refractive_indices_for_light_polarised": {"along a": 1.615, "along b": 1.612, "along c": 1.606}}, "measured": ["Measured on GeO2 (P3221): refractive index 1.695 (single crystal, at 589 nm, in the basal plane, polarizing microscope).", "Measured on GeO2 (P3121): refractive index 1.735 (at 589 nm, along c, polarizing microscope).", "Measured on GeO2 (α-quartz type, P3121): refractive index 1.735 (along c).", "Measured on GeO2 (α-quartz type, P3121): refractive index 1.695 (in the basal plane)."], "structure": {"cell": {"a": 8.597, "b": 8.957, "c": 5.077}, "sites": [["Ge", "8c", 0.0637, 0.1642, 0], ["O", "4a", 0, 0, 0.1516], ["O", "4b", 0.25, 0.1524, 0.8664], ["O", "8c", 0.0639, 0.3032, 0.2396]], "relaxed_in": "r²SCAN", "starting_structure": "a calculated one from the Alexandria database"}, "ground_state": {"method": "r²SCAN", "program": "dft", "energy_above_hull_meV_per_atom": 80, "magnetic_order": "none"}, "notes_on_the_results": {"notes": ["The electrons' response keeps r²SCAN's own gap, which is about 4.5 eV on its k-mesh, though a mesh can miss the band edges. The cell is clamped, as above its acoustic resonances, so the part that a piezoelectric strain adds is left out.", "The product n³r is largest for about the same light and field as r.", "The remaining notes are on the crystal's structure and ground state.", "The crystal lies 80 meV per atom above another structure of this formula, one from the Materials Project in space group P4_2/mnm."]}, "run_times": {"this_property": ["r²SCAN DFPT Raman tensors and χ⁽²⁾ with their ground state (12 atoms, 18 k-points, 75-point k-mesh for the density and further k-points of its own for the field's response): 45 s on 16 vCPUs (Intel Xeon).", "r²SCAN DFPT Γ-point phonons, permittivity and Born charges with their ground state (12 atoms, 48 k-points, further k-points of its own for the field's response): 18 s on 16 vCPUs (AMD EPYC).", "Together these used 17 vCPU-minutes."]}}